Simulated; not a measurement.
{"formula": "Li2PbPuCl8", "space_group": "P-1", "property": "band gap", "method": {"name": "HSE06, without phonons or spin–orbit coupling", "program": "dft", "known_error": "We have no test on such magnets, and in our tests on four magnetic dioxides of actinides HSE06 missed the measured gap by 0.3 eV on average."}, "notes": ["HSE06's band edges were sought on its k-mesh, at points where the ground state's bands lie at or near their edges, and where its own levels pointed to a narrower gap. So a place that symmetry doesn't fix is usually taken from those bands, and is only rough.", "Spin–orbit coupling, which is left out, splits a partly filled f shell, and may change this gap markedly.", "Coordinates of k are in the reciprocal axes of the conventional cell.", "The remaining notes are on the crystal's structure and ground state.", "A partly filled 5f shell has several states in r²SCAN, and a calculation can end in one that is up to 0.1 eV per atom above the lowest, with another gap and another ranking of the magnetic orders.", "r²SCAN puts the filled 5f levels of plutonium too high and the empty ones too low, so the real gap may be much wider than r²SCAN's, as it was by 1.5 to 2 eV in our tests of three dioxides.", "r²SCAN+rVV10 can choose the wrong magnetic order, or give one to a crystal that really has none."], "caution": "The crystal's structure or ground state is in some doubt; see the notes after the results.", "structure": {"cell": {"a": 6.249, "b": 6.489, "c": 8.521, "alpha": 71.68, "beta": 89.56, "gamma": 79.32}, "sites": [["Li", "2i", 0.4585, 0.3549, 0.1743], ["Pb", "1a", 0, 0, 0], ["Pu", "1b", 0, 0, 0.5], ["Cl", "2i", 0.1241, 0.2284, 0.6709], ["Cl", "2i", 0.0949, 0.2639, 0.2083], ["Cl", "2i", 0.3801, 0.751, 0.5549], ["Cl", "2i", 0.423, 0.7357, 0.0602]], "relaxed_in": "r²SCAN+rVV10", "starting_structure": "a calculated one from the Alexandria database"}, "values": {"band_gap_eV": 1.92, "gap_type": "direct", "valence_top_at": "near k = (−0.14, 0.13, 0.51)", "conduction_bottom_at": "near k = (−0.14, 0.13, 0.51)", "least_direct_gap_eV": 1.92, "band_gap_with_spin_orbit_eV": null}, "ground_state": {"method": "r²SCAN+rVV10", "program": "dft", "energy_above_hull_meV_per_atom": 58, "band_gap_eV": 0.83, "band_gap_with_spin_orbit_eV": 0.92, "magnetic_order": "ferromagnetic", "kind_of_order_is_decided_in_this_method": false}, "notes_on_the_results": {"notes": ["Both edges belong to the majority spin.", "The conduction bands are as low at the zone-boundary point k = (0, 0.5, 0), to within 0.01 eV.", "HSE06 with spin–orbit coupling isn't set up here for magnets. The change that the coupling makes in r²SCAN+rVV10 would leave a gap of 2.01 eV, but what it does to this partly filled shell there needn't hold in HSE06.", "The remaining notes are on the crystal's structure and ground state.", "The ground state's moments on plutonium are the spins alone, without the orbital moments that spin–orbit coupling brings. The real moments on plutonium, and their order, may be quite different, or they may vanish.", "The magnetic order is undecided, since the lowest states are too close to rank with confidence.", "The gap depends on the order: in r²SCAN+rVV10 and on the same k-points, another state, with opposed spins and no net moment, has a gap that is 0.10 eV wider."]}, "run_times": {"this_property": ["HSE06 single point with band energies, 2 runs (12 atoms, 24 k-points, bands at 5 k-points, spin-polarised): 8.8 to 11 min each on 16 vCPUs.", "PBEsol+U single point, 2 runs (12 atoms, 12 k-points, spin-polarised): 13 to 26 s each on 4 vCPUs (Intel Xeon).", "PBEsol+U search for the lowest filling of the orbitals (12 atoms, 12 k-points, spin-polarised, light settings): 3.0 min on 4 vCPUs (Intel Xeon).", "Together these used 5.6 vCPU-hours."]}}